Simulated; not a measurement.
{"formula": "Mg4Rh2PtAu", "space_group": "R-3m", "property": "relaxed structure and formation energy", "method": {"name": "r²SCAN", "program": "dft", "known_error": "On alloys and other crystals with few anions or none in our tests, it missed measured formation enthalpies by 0.05 eV per atom and volumes by 1.5% on average. Its competing phases and elements may have used any of our builds. Put on one zero, their energies agreed within 0.13 meV per atom in nine of ten, but about one magnetic run in fifty ended in another state."}, "notes": ["A learned potential took the relaxation's first steps, and DFT finished it. No distortion of lower symmetry was looked for, except any that an order of spins or orbitals brings, so the crystal may be unstable against one.", "The values with spin–orbit coupling rest on a further run, with no atom moved. All the others leave it out.", "The hull is built from a list of measured and predicted phases of these elements, in the same method. Most of those were relaxed by a learned potential and then loosely by DFT, which in a few left the potential's cell as it was.", "In our tests the cohesive energies of 22 transition metals missed by 0.4 eV per atom on average, and a compound carries its elements' errors in proportion.", "The states at the Fermi level are averaged over about 0.1 eV.", "A label such as Mg1 counts that element's sites, in the structure's order.", "The formation energy is relative to hcp Mg, fcc Rh, fcc Pt and fcc Au.", "Our list of phases has no other structure of this formula, so none was compared."], "structure": {"cell": {"a": 4.425, "c": 21.67}, "sites": [["Mg", "6c", 0, 0, 0.1229], ["Mg", "6c", 0, 0, 0.373], ["Rh", "6c", 0, 0, 0.2491], ["Pt", "3a", 0, 0, 0], ["Au", "3b", 0, 0, 0.5]], "relaxed_in": "r²SCAN", "before_relaxation": {"source": "a calculated one from the Alexandria database", "space_group": "R-3m", "cell": {"a": 4.468, "c": 21.897}, "sites": [["Mg", "6c", 0, 0, 0.1229], ["Mg", "6c", 0, 0, 0.3729], ["Rh", "6c", 0, 0, 0.2491], ["Pt", "3a", 0, 0, 0], ["Au", "3b", 0, 0, 0.5]]}}, "values": {"formation_energy_eV_per_atom": -0.664, "energy_above_hull_meV_per_atom": 0, "cohesive_energy_eV_per_atom": 4.02, "band_gap_eV": 0.0, "states_at_fermi_level_per_eV_per_atom": 0.15, "unenhanced_sommerfeld_coefficient_mJ_per_K2_per_mol_of_atoms": 0.35, "density_g_per_cm3": 9.42, "volume_Å3_per_atom": 15.31, "magnetic_order": "none", "formation_energy_with_spin_orbit_eV_per_atom": -0.659, "band_gap_with_spin_orbit_eV": 0.0, "states_at_fermi_level_with_spin_orbit_per_eV_per_atom": 0.14, "dimensions_of_bonding": 3, "is_polar": false, "nearest_neighbours_Å": {"Mg–Pt": 2.66, "Mg–Rh": 2.68, "Mg–Au": 2.73}, "neighbours": {"Mg1": "1 Pt at 2.66 Å, 4 Rh (3 at 2.69 and 1 at 2.73 Å), 3 Au at 2.73 Å and 6 Mg (3 at 3.13 and 3 at 3.18 Å)", "Mg2": "4 Rh (1 at 2.68 and 3 at 2.73 Å), 3 Pt at 2.70 Å, 1 Au at 2.75 Å and 6 Mg (3 at 3.08 and 3 at 3.13 Å)", "Rh": "8 Mg (1 at 2.68, 3 at 2.69 and 4 at 2.73 Å), 3 Au at 3.12 Å and 3 Pt at 3.14 Å", "Pt": "8 Mg (2 at 2.66 and 6 at 2.70 Å) and 6 Rh at 3.14 Å", "Au": "8 Mg (6 at 2.73 and 2 at 2.75 Å) and 6 Rh at 3.12 Å"}, "lowest_mixture_of_other_formulas": [{"formula": "Mg3Rh2Au", "space_group": "Cmmm", "share_of_atoms": 0.375, "formation_energy_eV_per_atom": -0.576, "structure_is_from": "Alexandria"}, {"formula": "Mg3RhPt2", "space_group": "P-3m1", "share_of_atoms": 0.375, "formation_energy_eV_per_atom": -0.799, "structure_is_by_analogy": true}, {"formula": "Mg2RhAu", "space_group": "P4/mmm", "share_of_atoms": 0.25, "formation_energy_eV_per_atom": -0.59, "structure_is_from": "OQMD"}], "energy_above_that_mixture_meV_per_atom": -1}, "notes_on_the_results": {"notes": ["No lower state came from starting with parallel spins."]}, "run_times": {"relaxation_and_ground_state": ["The learned potential PET-MAD, first guess at the structure, which DFT may not use (8 atoms): 10 s on 4 vCPUs (AMD EPYC).", "r²SCAN single point, 5 runs (8 atoms): from 7 s (256 k-points, light settings) to 13 s (864 k-points) on 4 vCPUs (AMD EPYC), summing to 50 s.", "r²SCAN relaxation (8 atoms, 338 k-points, 4 steps): 12 s on 4 vCPUs (AMD EPYC).", "r²SCAN relaxation (8 atoms, 864 k-points, 4 steps): 12 s on 16 vCPUs (AMD EPYC).", "r²SCAN single point with band energies (8 atoms, 392 k-points, bands at 180 k-points): 21 s on 4 vCPUs (AMD EPYC).", "r²SCAN single point with density of states (8 atoms, 196 k-points, 1,568-point k-mesh for the density of states): 17 s on 4 vCPUs (AMD EPYC).", "r²SCAN+SOC single point with density of states (8 atoms, 196 k-points, 1,568-point k-mesh for the density of states): 18 s on 16 vCPUs (AMD EPYC).", "Together these used 15 vCPU-minutes."]}}